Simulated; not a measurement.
{"material": "amorphous Ge₃₄As₁₀Se₃₀Te₂₆", "nominal_atomic_percent": {"As": 10.0, "Ge": 34.0, "Se": 30.0, "Te": 26.0}, "how_its_cells_were_made": "A learned potential (a NEP) cooled 6 melts of about 100 atoms (starting temperature 1200 K) at 0.7 K/ps, under 0.3 GPa, and another, PET-MAD, annealed them. VASP, in r²SCAN+rVV10 without spin, then relaxed each glass's atoms and volume at 0 K. The melts were cooled under a load, which was chosen to bring six trial glasses near their measured densities. So fast a quench leaves more disorder than a real glass has, and the composition may really crystallise or unmix.", "cells": 6, "density": {"method": "The volume that VASP's r²SCAN+rVV10 gave after the learned potential's quench.", "known_error": "It was about 4% under the measured density in 32 chalcogenide glasses and films.", "g_per_cm3": 4.88}, "thermal_conductivity": {"method": "Calculated by the harmonic theory of Allen and Feldman, in r²SCAN+rVV10 without spin, by our plane-wave PAW DFT code. That relaxed each cell's atoms again at its volume, to 0.003 eV/Å, and found its force constants by perturbation theory, at 300 eV and Γ. They were interpolated to 4×4×4 wavevectors, with the long-ranged forces of the Born charges. Those forces are left out in cells 1 and 4, where the filled and empty levels at that k-point, which may be a defect's, lie within 0.5 eV, and the levels there are smeared by 0.05 eV. A mode's diffusivity sums its couplings to the others by the heat flux, and we gave that sum's delta function a Gaussian's standard deviation of 0.36 to 0.38 meV, which is four spacings of the lower half of the modes. The modes have Bose–Einstein statistics, and the structure is frozen at every temperature. Anharmonicity, the long free paths of sound waves, any electrons' heat and a film's interfaces are left out.", "known_error": "It usually reads low, and it failed its check on changes. For about 35 chalcogenide glasses and films at room temperature, it gave a median of about 0.75 of the measured value, and 0.6 to 1.15 for eight in ten. Most bulk selenides read about 0.7, as did Ge₂Sb₂Te₅, the best-measured film, while one laboratory's films and two Te-rich glasses mostly read high. It followed the changes among bulk Ge–Ga–Se glasses, but among like tellurides it did worse than assuming none. Other temperatures are unchecked, and many such glasses soften or crystallise below 600 K.", "numerical_tests": "In tests on about ten chalcogenide cells, another k-point moved the value at 300 K by up to 4%, and the recommended 500 eV by about 1% at most. Leaving out the Born charges' forces lowered it by 2 to 6%. VASP's force constants, with our own sum, gave 7% more in one cell. Twice the atoms moved GeSe₂'s by −1 ± 3%.", "at_300_k_w_per_m_k": 0.147, "its_standard_error_over_the_cells": 0.003, "by_cell_at_300_k_w_per_m_k": {"1": 0.147, "2": 0.143, "3": 0.143, "4": 0.159, "5": 0.14, "6": 0.147}, "thermal_diffusivity_at_300_k_mm2_per_s": 0.112, "by_temperature_w_per_m_k": {"100 K": 0.134, "150 K": 0.141, "200 K": 0.144, "250 K": 0.146, "300 K": 0.147, "400 K": 0.148, "500 K": 0.148, "600 K": 0.148}}, "minimum_thermal_conductivity": {"method": "Cahill and Pohl's formula, for comparison, with the speeds of sound from Voigt's averages of VASP's r²SCAN+rVV10 elastic constants. For those a learned potential proposed how the ions follow a strain.", "known_error": "It reads high. For about 35 chalcogenides, the value at 300 K was a median 1.3 times the measured one, and 1.1 to 2.1 for eight in ten. Such cells' Young's moduli average about 14% under the measured ones, so the speeds are probably a little low.", "longitudinal_and_transverse_speeds_km_per_s": [2.44, 1.33], "at_300_k_w_per_m_k": 0.29, "at_high_temperature_w_per_m_k": 0.29}, "thermodynamics": {"method": "Our harmonic sums over the same r²SCAN+rVV10 modes of our DFT code, at constant volume.", "known_error": "They weren't checked against measurements. They leave out anharmonicity, expansion, the glass transition and the configurational entropy.", "heat_capacity_j_per_g_k": {"100 K": 0.202, "150 K": 0.237, "200 K": 0.254, "250 K": 0.262, "300 K": 0.268, "400 K": 0.273, "500 K": 0.275, "600 K": 0.277}, "vibrational_entropy_at_300_k_j_per_k_and_mole_of_atoms": 42.4, "zero_point_energy_mev_per_atom": 24.9}, "vibrations": {"method": "Our sums over the same harmonic r²SCAN+rVV10 modes and Allen–Feldman diffusivities of our DFT code, with the cells pooled. A participation ratio is 1 where all atoms share a mode's energy equally.", "known_error": "They weren't checked against measurements. In four cells of various glasses, VASP's wavenumbers agreed within about 5 cm⁻¹ (root mean square). So small a cell describes the lowest band poorly, and overstates a localised mode's participation ratio.", "columns": ["per cent of the modes", "their mean diffusivity in mm²/s", "per cent of the conductivity at 300 K", "their mean participation ratio at Γ", "per cent of the infrared intensity at Γ, by the Born charges of cells 2, 3, 5 and 6"], "by_wavenumber_per_cm": {"0 to 20": [2.1, 0.513, 10.1, 0.33, 0.3], "20 to 40": [8.7, 0.297, 24.0, 0.41, 1.7], "40 to 60": [11.9, 0.209, 23.1, 0.44, 2.8], "60 to 80": [12.3, 0.156, 17.8, 0.45, 3.9], "80 to 100": [10.9, 0.114, 11.4, 0.43, 4.9], "100 to 120": [7.0, 0.07, 4.5, 0.33, 4.1], "120 to 140": [4.4, 0.035, 1.4, 0.18, 5.6], "140 to 160": [4.8, 0.028, 1.2, 0.15, 7.9], "160 to 180": [5.3, 0.023, 1.1, 0.13, 8.7], "180 to 200": [5.8, 0.023, 1.2, 0.14, 9.6], "200 to 220": [6.0, 0.021, 1.1, 0.13, 10.2], "220 to 240": [5.7, 0.024, 1.1, 0.13, 11.9], "240 to 260": [6.4, 0.022, 1.2, 0.12, 13.0], "260 to 280": [4.6, 0.016, 0.6, 0.1, 7.6], "280 to 300": [3.2, 0.01, 0.3, 0.06, 5.8], "300 to 320": [0.8, 0.004, 0.0, 0.04, 1.6], "320 to 340": [0.1, 0.001, 0.0, 0.02, 0.4]}}, "dielectric_response": {"method": "Perturbation theory in r²SCAN+rVV10 by our DFT code, on one shifted k-point, with the ions' part from the harmonic modes at Γ. One soft mode can dominate that part in a cell, so these are medians over cells 2, 3, 5 and 6.", "known_error": "These weren't checked against measurements, and defect levels in a quenched cell's gap can inflate them. In 99 chalcogenide cells the electronic constant was a median 6% above that of a method in VASP, and the static one 9%. In cells 2, 3, 5 and 6, the program warned that the k-points may be too few for this response.", "electronic_dielectric_constant": 10.8, "static_dielectric_constant": 17.3, "mean_born_charges_e": {"As": 0.56, "Ge": 2.12, "Se": -1.7, "Te": -1.01}}, "run_times": ["r²SCAN+rVV10 relaxation, perturbation theory and Allen–Feldman sums in our DFT code, 2 runs (100 atoms): 937 to 1,044 s each on 16 vCPUs (AMD EPYC).", "r²SCAN+rVV10 relaxation, perturbation theory with a field and Allen–Feldman sums in our DFT code, 4 runs (100 atoms): 892 to 1,118 s each on 16 vCPUs (AMD EPYC)."]}